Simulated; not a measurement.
{"formula": "La2Ag4Zn3In", "space_group": "P-4m2", "property": "relaxed structure and formation energy", "method": {"name": "r²SCAN", "program": "dft", "known_error": "On alloys and other crystals with few anions or none in our tests, it missed measured formation enthalpies by 0.05 eV per atom and volumes by 1.5% on average. Its competing phases and elements may have used any of our builds. Put on one zero, their energies agreed within 0.13 meV per atom in nine of ten, but about one magnetic run in fifty ended in another state."}, "notes": ["A learned potential took the relaxation's first steps, and DFT finished it. No distortion of lower symmetry was looked for, except any that an order of spins or orbitals brings, so the crystal may be unstable against one.", "The hull is built from a list of measured and predicted phases of these elements, in the same method. Most of those were relaxed by a learned potential and then loosely by DFT, which in a few left the potential's cell as it was.", "In our tests the cohesive energies of 22 transition metals missed by 0.4 eV per atom on average, and a compound carries its elements' errors in proportion.", "The states at the Fermi level are averaged over about 0.1 eV.", "A label such as Ag1 counts that element's sites, in the structure's order.", "The formation energy is relative to double hcp La, fcc Ag, hcp Zn and tetragonal In.", "Our list of phases has no other structure of this formula, so none was compared."], "structure": {"cell": {"a": 4.357, "c": 11.478}, "sites": [["La", "2g", 0, 0.5, 0.2435], ["Ag", "1a", 0, 0, 0], ["Ag", "1b", 0.5, 0.5, 0], ["Ag", "2g", 0, 0.5, 0.6466], ["Zn", "1c", 0.5, 0.5, 0.5], ["Zn", "2g", 0, 0.5, 0.8706], ["In", "1d", 0, 0, 0.5]], "relaxed_in": "r²SCAN", "before_relaxation": {"source": "a calculated one from the Alexandria database", "space_group": "P-4m2", "cell": {"a": 4.311, "c": 11.971}, "sites": [["La", "2g", 0, 0.5, 0.241], ["Ag", "1a", 0, 0, 0], ["Ag", "1b", 0.5, 0.5, 0], ["Ag", "2g", 0, 0.5, 0.6493], ["Zn", "1c", 0.5, 0.5, 0.5], ["Zn", "2g", 0, 0.5, 0.8672], ["In", "1d", 0, 0, 0.5]]}}, "values": {"formation_energy_eV_per_atom": -0.282, "energy_above_hull_meV_per_atom": 62, "cohesive_energy_eV_per_atom": 2.9, "band_gap_eV": 0.0, "states_at_fermi_level_per_eV_per_atom": 0.68, "unenhanced_sommerfeld_coefficient_mJ_per_K2_per_mol_of_atoms": 1.61, "density_g_per_cm3": 7.77, "volume_Å3_per_atom": 21.79, "magnetic_order": "none", "dimensions_of_bonding": 3, "is_polar": false, "nearest_neighbours_Å": {"Ag–Zn": 2.57, "Ag–In": 2.75, "La–Ag": 3.33}, "neighbours": {"La": "8 Ag (4 at 3.33 and 4 at 3.54 Å), 6 Zn (4 at 3.35 and 2 at 3.66 Å) and 2 In at 3.66 Å", "Ag1 and Ag2": "4 Zn at 2.64 Å, 4 Ag at 3.08 Å and 4 La at 3.54 Å [distorted cuboctahedron]", "Ag3": "3 Zn (1 at 2.57 and 2 at 2.75 Å), 2 In at 2.75 Å and 4 La at 3.33 Å", "Zn1": "4 Ag at 2.75 Å, 4 In at 3.08 Å and 4 La at 3.66 Å [distorted cuboctahedron]", "Zn2": "5 Ag (1 at 2.57 and 4 at 2.64 Å) and 4 La at 3.35 Å", "In": "4 Ag at 2.75 Å, 4 Zn at 3.08 Å and 4 La at 3.66 Å [distorted cuboctahedron]"}, "lowest_mixture_of_other_formulas": [{"formula": "LaAg2Zn3", "space_group": "P6/mmm", "share_of_atoms": 0.6, "formation_energy_eV_per_atom": -0.294, "structure_is_from": "OQMD"}, {"formula": "LaAg4In", "space_group": "F-43m", "share_of_atoms": 0.2, "formation_energy_eV_per_atom": -0.29, "structure_is_from": "Alexandria"}, {"formula": "LaAgIn", "space_group": "Imm2", "share_of_atoms": 0.2, "formation_energy_eV_per_atom": -0.546, "structure_is_from": "Alexandria"}], "energy_above_that_mixture_meV_per_atom": 62}, "notes_on_the_results": {"notes": ["No lower state came from starting with parallel or opposed spins."]}, "run_times": {"relaxation_and_ground_state": ["The learned potential PET-MAD, first guess at the structure, which DFT may not use (10 atoms): 11 s on 4 vCPUs (Intel Xeon).", "r²SCAN single point, 9 runs: from 11 s (10 atoms, 144 k-points, light settings) to 46 s (20 atoms, 72 k-points, spin-polarised, light settings) on 4 vCPUs (AMD EPYC), summing to 3.8 min.", "r²SCAN single point, 2 runs (20 atoms, 72 k-points, spin-polarised, light settings): 23 to 30 s each on 16 vCPUs (AMD EPYC).", "r²SCAN relaxation (10 atoms, 196 k-points, 6 steps): 11 s on 16 vCPUs (AMD EPYC).", "r²SCAN single point with band energies (10 atoms, 196 k-points, bands at 121 k-points): 13 s on 16 vCPUs (AMD EPYC).", "Together these used 36 vCPU-minutes."]}}